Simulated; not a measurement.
{"formula": "SrCu2O3", "space_group": "Cmmm", "property": "a calculation that gave no result", "of": {"calculation": "the electrons' response", "settings": {"functional": "hse06"}}, "method": {"name": "the electrons' response in HSE06, for the crystal as relaxed in r²SCAN", "program": "dft"}, "notes": ["The remaining notes are on the crystal's structure and ground state.", "The measured crystal that matches it was made under high pressure, and may be only metastable at normal pressure.", "r²SCAN can choose the wrong magnetic order, or give one to a crystal that really has none."], "caution": "The crystal's structure or ground state is in some doubt; see the notes after the results.", "structure": {"cell": {"a": 3.92, "b": 11.526, "c": 3.504}, "sites": [["Sr", "2a", 0, 0, 0], ["Cu", "4j", 0, 0.3347, 0.5], ["O", "2c", 0.5, 0, 0.5], ["O", "4j", 0, 0.1703, 0.5]], "relaxed_in": "r²SCAN", "starting_structure": "a calculated one from the Materials Project"}, "ground_state": {"method": "r²SCAN", "program": "dft", "energy_above_hull_meV_per_atom": 8, "magnetic_order": "antiferromagnetic"}, "notes_on_the_results": {"notes": ["It was stopped before it finished.", "The remaining notes are on the crystal's structure and ground state.", "The crystal's relaxation began in space group Pmmn with 12 atoms in the primitive cell, and ended within 0.03 Å of the higher symmetry of space group Cmmm.", "Without a U, the gap in r²SCAN of a compound with moments on an open d shell can be several times too narrow."]}, "run_times": {"this_calculation": ["HSE06 single point (24 atoms, 32 k-points, spin-polarised): 5.9 min on 16 vCPUs (Intel Xeon).", "HSE06 DFPT permittivity and Born charges with their ground state, unfinished (24 atoms, 32 k-points, spin-polarised): 5.6 h on 16 vCPUs (AMD EPYC).", "Together these used 91 vCPU-hours."]}}